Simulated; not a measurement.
{"formula": "Er2Ge2O7", "space_group": "P4_12_12", "property": "point defect", "of": {"defect": "interstitial Ge"}, "method": {"name": "DD-RSH-CAM supercell at one k-point, with the atoms held where r²SCAN left them after a search in PBEsol, and corrected for its size", "program": "VASP 6.6.1, with our DFT code for the band gap and the permittivities, and pydefect 0.10.1 for the correction"}, "notes": ["Charges from +4 to 0 were calculated, in a supercell of 88 atoms whose images lie 9.6 Å apart. There, at one mean-value k-point, away from Γ, VASP relaxed 19 defect structures with PBEsol, and then, with r²SCAN, the best at each charge that the defect held. A relaxation stops, often at its first step in the second functional, once it is predicted to gain under 4 meV more in the first or 8 meV in the second, and that gain is counted. One that runs out of steps may have up to 50 meV left. The size correction (after Kumagai and Oba) uses a static permittivity of 10.1 to 11.7 by axis.", "VASP then ran DD-RSH-CAM on five of the defect's structures and on the perfect cell, with the atoms held. Those are the states that were stable in r²SCAN or might become so, and the hybrid hasn't tested any other charge. The valence-band top is the perfect cell's highest level, moved by r²SCAN's step from its k-point to the true top, and the gap of 7.6 eV is DD-RSH-CAM's by our DFT code. The 4f electrons of Er are held in the core, so any band edge, level or trapping that they would bring is left out. DD-RSH-CAM's share of exact exchange falls from 100% at short range to 29% at long range, which is the inverse of the crystal's electronic permittivity, and is half way between at 0.3 Å.", "Only its likeliest places were calculated, so a lower one may have been missed. Only the nearest neighbours are listed, so longer bonds may be left out.", "In our tests on nine oxides of Zn, Cd or main-group metals, DD-RSH-CAM's gap was always wider than the measured one, by 0.7 eV on average. So this gap may be too wide, and levels may lie nearer one edge or both than is given.", "The remaining notes are on the crystal's structure and ground state.", "A real form can lie above another if it is made at high pressure or temperature. DFT can also misrank two forms, as r²SCAN puts rutile above anatase, and hcp Co above bcc.", "Er is calculated as trivalent, with its 4f electrons held in the core, so their moment and levels are left out. Its PAW file is pslibrary's, regenerated with an added f projector that was set by agreement with VASP.", "The gap in r²SCAN is usually too narrow, but the 4f levels that are left out, above all Pr's and Tb's, can really lie inside a wide gap, and make the real one narrower still."], "caution": "Some of these results are doubtful; see the notes after them.", "structure": {"cell": {"a": 6.754, "c": 12.304}, "sites": [["Er", "8b", 0.1265, 0.3546, 0.1145], ["Ge", "8b", 0.1005, 0.151, 0.6315], ["O", "4a", 0.8041, 0.8041, 0], ["O", "8b", 0.0342, 0.0778, 0.872], ["O", "8b", 0.0645, 0.6623, 0.179], ["O", "8b", 0.1432, 0.3192, 0.2942]], "relaxed_in": "r²SCAN", "starting_structure": "a measured one from the Crystallography Open Database"}, "values": {"host_band_gap_eV": 7.56, "stable_charges": [4, 2, 0], "further_charges_may_be_stable": true, "transition_levels": [{"charges": "+4/+2", "above_valence_band_eV": 3.79, "below_conduction_band_eV": 3.77}, {"charges": "+2/0", "above_valence_band_eV": 5.44, "below_conduction_band_eV": 2.11}]}, "ground_state": {"method": "r²SCAN", "program": "our DFT code", "energy_above_hull_meV_per_atom": 16, "magnetic_order_without_4f_moments": "none"}, "notes_on_the_results": {"notes": ["As the Fermi level rises through the gap, the defect's charge goes from +4 to +2, then 0. (+4/+2) lies 3.79 eV above the valence-band top and 3.77 eV below the conduction-band bottom. It takes more than one electron at once (negative U), and there the charge +3 lies 0.47 eV higher. (+2/0) lies 5.44 eV above the valence-band top and 2.11 eV below the conduction-band bottom. It takes more than one electron at once (negative U), and there the charge +1 lies 0.80 eV higher. No negative state was found to be stable in the gap.", "Counting from the valence-band top, the study from r²SCAN's energies, in HSE06's gap of 5.8 eV, has (+4/+2) at 2.45 eV; (+2/0) at 3.77 eV. That puts (+4/+2) 3.32 eV and (+2/0) 2.00 eV below HSE06's conduction-band bottom.", "At a charge of +2, it has 2 O at 1.78 to 2.13 Å, and one O atom has moved 0.9 Å away from it. At a charge of 0, it has 3 O at 1.87 to 1.94 Å, and 2 O atoms have moved 1.2 to 1.3 Å off their sites. At a charge of +4, it has 4 O at 1.76 to 1.87 Å, and one Ge atom has moved 1.2 Å away from it.", "At a charge of +2, DD-RSH-CAM leaves a force of 2.0 eV/Å, net of any in the perfect cell, on an atom, so that state might gain up to some tenths of an eV by relaxing.", "No run was made at a negative charge, since the search stops where PBEsol shows no level of the defect's own for more electrons, so such a state isn't ruled out.", "The remaining notes are on the crystal's structure and ground state.", "The crystal lies 16 meV per atom above another structure of this formula, one built by analogy with a form of Ho₂Ge₂O₇, in space group Fd-3m."], "on_the_method": {"known_error": "This sort of defect wasn't checked systematically, but donors' levels deeper than 0.1 eV were 0.4 eV from measured ones on average, and anion vacancies' 0.2 eV."}}, "run_times": {"this_property": ["Our DFT code, r²SCAN DFPT permittivity and Born charges with their ground state (44 atoms, 16 k-points, 72-point k-mesh for the field's response in a reduced basis): 13 min on 16 vCPUs (Intel Xeon).", "Our DFT code, RPA@r²SCAN dielectric matrix at one q-point with its ground state (44 atoms, 2 k-points, 2,341 empty bands, 100 eV screening cutoff): 3.9 min on 16 vCPUs (Intel Xeon).", "Our DFT code, DD-RSH-CAM single point (44 atoms, 8 k-points): 2.9 min on 16 vCPUs (Intel Xeon).", "Our DFT code, r²SCAN single point (44 atoms, 16 k-points): 27 s on 4 vCPUs (Intel Xeon).", "Our DFT code, HSE06 single point (44 atoms, 8 k-points): 1.7 min on 16 vCPUs (Intel Xeon).", "Our DFT code, r²SCAN single point with band energies (44 atoms, 75 k-points, bands at 4 k-points): 20 s on 16 vCPUs (Intel Xeon).", "Our DFT code, r²SCAN DFPT Γ-point phonons, permittivity and Born charges with their ground state (44 atoms, 16 k-points, 72-point k-mesh for the field's response in a reduced basis): 38 min on 16 vCPUs (Intel Xeon).", "pydefect, finite-size charge corrections, 22 runs: 2 to 3 s each on 4 vCPUs (AMD EPYC), summing to 56 s.", "Its runs, timed or not, include those on the perfect crystal, and the semilocal search for the defect's structures."]}}